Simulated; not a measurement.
{"formula": "BaPtCl6", "space_group": "R-3m", "property": "spin–orbit splittings at the band edges", "method": {"name": "r²SCAN with spin–orbit coupling", "program": "dft", "known_error": "In our tests on 11 semiconductors with no atom heavier than tellurium, r²SCAN's split-off energies were typically 5% under the measured ones (in Carrier and Wei, arXiv:cond-mat/0403409), while its gaps are usually too narrow, and its spin splittings have had only one test against measurement (Sakano et al., arXiv:1205.3005)."}, "notes": ["The bands, and so the gap, were made self-consistent with spin–orbit coupling, with no atom moved.", "The crystal has an inversion, which with time reversal keeps every level twofold, so no band's spins are split.", "Coordinates of k are in the reciprocal axes of the conventional cell.", "The remaining notes are on the crystal's structure and ground state.", "In our tests on compounds of Rh, Ir, Pd, Pt or Au with oxygen or a halogen, the gap in r²SCAN+rVV10 was typically 30 to 50% narrower than HSE06's, which may itself be too wide."], "caution": "The crystal's structure or ground state is in some doubt; see the notes after the results.", "values": {"r²SCAN_gap_without_the_coupling_eV": 1.75, "r²SCAN_gap_with_the_coupling_eV": 1.73, "valence_top_at": "near k = (0.01, 0.52, 0.66)", "conduction_bottom_at": "Γ", "valence_spin_splitting_meV": 0, "valence_spin_splitting_coefficient_α_eV_Å": 0, "conduction_spin_splitting_meV": 0, "conduction_spin_splitting_coefficient_α_eV_Å": 0}, "structure": {"cell": {"a": 9.331, "c": 8.047}, "sites": [["Ba", "3a", 0, 0, 0], ["Pt", "3b", 0, 0, 0.5], ["Cl", "18h", 0.1157, 0.8843, 0.672]], "relaxed_in": "r²SCAN+rVV10", "starting_structure": "a calculated one, made by putting other elements into a structure from the Materials Project or the Crystallography Open Database and relaxing it with the learned potential PET-OMat"}, "ground_state": {"method": "r²SCAN+rVV10", "program": "dft", "energy_above_hull_meV_per_atom": 38, "magnetic_order": "none"}, "notes_on_the_results": {"notes": ["Without the coupling, neither edge is a threefold level that lies clear of the other bands, so no split-off energy is given.", "The remaining notes are on the crystal's structure and ground state.", "The crystal's strongest bonds, judged by their lengths, formed chains before its relaxation, and now form a three-dimensional network.", "The crystal lies 38 meV per atom above another structure of this formula, one built by analogy with a form of SrPtCl₆, in space group C2/c."]}, "run_times": {"this_property": ["r²SCAN single point, 2 runs (8 atoms): 5 s (54 k-points) and 13 s (176 k-points) on 4 vCPUs (Intel Xeon).", "r²SCAN single point with band energies, 3 runs (8 atoms, 54 k-points): from 6 s (bands at 12 k-points) to 11 s (bands at 62 k-points) on 4 vCPUs, summing to 25 s.", "r²SCAN+SOC single point with band energies (8 atoms, 54 k-points, with a search for the band edges over many further k-points): 7 s on 16 vCPUs (AMD EPYC).", "Together these used 4.7 vCPU-minutes."]}}